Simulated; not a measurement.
{"formula": "In4Sn", "space_group": "C2/m", "property": "Bader charges", "method": {"name": "r²SCAN, with Bader's analysis of the density", "program": "our DFT code", "known_error": "In our tests on over 100 crystals, our DFT code's and VASP's mean charges of an element differed by 0.01 e in the median, and by about 0.3 e at most, in perchlorates, where our DFT code's match a calculation with all the electrons."}, "notes": ["A Bader charge is not an oxidation state: in a salt it's usually smaller, and in an alloy it also counts how the atoms share the space.", "Our own script averages the atoms' charges, and gives any maximum of the density on a bond between two like atoms of a non-metal or metalloid to those atoms.", "Electrons between the atoms, as in an electride, count as an atom's unless the density has a maximum there.", "The values leave out spin–orbit coupling.", "The remaining notes are on the crystal's structure and ground state.", "r²SCAN puts grey tin, the reference for Sn, about 0.1 eV per atom too far below white tin, the metal (against the real difference in Mehl et al., arXiv:2010.07168). So a metal's formation energy can be about 0.1 eV too high for each Sn atom, as our fit to measured intermetallics also finds, with a wide scatter. That changes its energy above the hull only where elemental Sn is a competing phase."], "values": {"mean_charges_e": {"In": 0.02, "Sn": -0.08}, "mean_basin_volumes_Å3": {"In": 26.2, "Sn": 27.8}}, "structure": {"cell": {"a": 5.67, "b": 3.421, "c": 13.698, "beta": 91.51}, "sites": [["In", "4i", 0.2123, 0, 0.6001], ["In", "4i", 0.4452, 0, 0.2011], ["Sn", "2a", 0, 0, 0]], "relaxed_in": "r²SCAN", "starting_structure": "a guess, made by putting other elements into another crystal's structure, and relaxing or resizing it with learned potentials"}, "ground_state": {"method": "r²SCAN", "program": "our DFT code", "energy_above_hull_meV_per_atom": 62, "magnetic_order": "none"}, "run_times": {"this_property": ["Our DFT code, r²SCAN single point with Bader charges (5 atoms, 768 k-points): 21 s on 4 vCPUs (AMD EPYC)."]}}